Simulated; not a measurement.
{"material": "amorphous Si₄₇Al₂₅Zn₁₆La₁₂ oxide", "nominal_atomic_percent": {"Al": 9.42, "La": 4.52, "O": 62.34, "Si": 17.7, "Zn": 6.03}, "how_its_cells_were_made": "The learned potential PET-MAD-S 1.6 cooled 6 melts of about 100 atoms (starting temperature 3700 to 4300 K) at 81 to 95 K/ps, with its pressure corrected to DFT's, to 45% of their starting temperature, and then to 300 K in a few ps. VASP, in r²SCAN+rVV10 without spin, then relaxed each glass's atoms and volume at 0 K. Springs kept the hot anions from pairing. So fast a quench leaves more disorder than a real glass has, and the composition may really crystallise or unmix.", "cell": "Number 3 of 6. One cell's values scatter about the glass's.", "atoms_in_the_cell": {"Al": 9, "La": 5, "O": 61, "Si": 17, "Zn": 6}, "structure": {"method": "A learned potential's quench, last relaxed in r²SCAN+rVV10 by our DFT code.", "cubic_cell_side_angstrom": 11.219, "positions_angstrom": {"Al": [[9.75, 7.2, 2.44], [1.85, 10.42, 0.34], [10.23, 4.94, 0.45], [8.63, 3.48, 9.88], [10.16, 6.88, 5.77], [5.01, 0.5, 5.39], [8.57, 4.5, 7.1], [6.96, 3.79, 0.81], [6.51, 2.33, 6.39]], "La": [[4.55, 3.78, 3.62], [10.57, 1.8, 7.03], [3.52, 0.68, 8.3], [0.44, 1.82, 10.44], [3.71, 8.37, 2.5]], "O": [[7.84, 4.5, 8.71], [7.38, 10.56, 5.15], [2.57, 10.71, 2.0], [9.33, 10.39, 3.39], [3.56, 4.53, 5.68], [5.61, 3.66, 7.19], [2.92, 5.34, 10.74], [8.16, 2.87, 6.54], [3.42, 9.74, 8.67], [2.76, 0.55, 10.81], [2.26, 8.87, 10.92], [0.72, 6.24, 5.48], [6.48, 5.41, 4.66], [3.31, 0.62, 5.94], [2.89, 1.68, 3.79], [7.46, 2.3, 1.91], [5.23, 6.34, 6.62], [1.43, 4.84, 8.62], [1.55, 8.8, 4.8], [3.41, 4.74, 1.86], [10.4, 4.27, 7.4], [9.77, 11.01, 5.99], [6.44, 4.64, 2.31], [0.91, 9.03, 8.58], [3.89, 1.85, 1.51], [10.8, 6.72, 8.46], [1.25, 1.71, 1.85], [8.61, 4.35, 0.39], [7.13, 2.66, 10.55], [4.48, 6.97, 0.96], [5.68, 2.06, 4.78], [0.98, 3.96, 3.43], [4.45, 6.92, 4.07], [3.98, 4.96, 8.42], [8.42, 10.82, 0.81], [10.53, 7.52, 4.03], [5.01, 10.24, 4.34], [10.09, 2.34, 2.48], [1.5, 2.68, 5.94], [5.41, 0.24, 0.08], [0.32, 3.82, 0.93], [1.14, 1.29, 8.4], [4.32, 2.32, 9.96], [2.68, 7.19, 8.87], [10.42, 8.4, 6.66], [1.78, 6.99, 2.98], [8.54, 1.46, 4.29], [0.79, 0.44, 5.01], [7.01, 9.45, 2.75], [5.46, 4.58, 11.22], [6.56, 8.11, 5.05], [8.53, 3.99, 3.7], [8.25, 6.52, 2.93], [9.68, 2.14, 9.37], [10.42, 4.63, 9.96], [10.77, 6.23, 1.44], [9.59, 8.98, 9.27], [0.2, 10.86, 0.07], [5.72, 0.85, 6.99], [8.82, 5.9, 6.08], [9.36, 8.63, 1.51]], "Si": [[7.51, 5.21, 3.4], [6.48, 9.54, 4.3], [0.34, 2.97, 2.34], [2.36, 8.73, 9.28], [4.21, 1.28, 11.19], [8.82, 11.16, 4.73], [11.06, 5.15, 8.58], [4.57, 4.88, 6.91], [2.06, 1.35, 5.21], [5.64, 6.77, 5.11], [0.99, 7.41, 4.31], [4.19, 5.45, 0.59], [8.58, 2.5, 3.06], [2.73, 5.64, 9.18], [8.48, 9.85, 2.1], [2.67, 1.08, 2.3], [10.67, 8.35, 8.3]], "Zn": [[7.15, 0.93, 0.31], [9.86, 9.82, 10.9], [1.55, 4.49, 5.38], [0.2, 9.91, 5.57], [5.76, 3.64, 9.36], [1.51, 5.38, 1.97]]}}, "density": {"method": "The volume that VASP's r²SCAN+rVV10 gave after the learned potential's quench.", "known_error": "It was 4% from the measured density (root mean square) in 45 oxide glasses and dense films.", "g_per_cm3": 3.27}, "thermal_conductivity": {"method": "Calculated by the harmonic theory of Allen and Feldman, in r²SCAN+rVV10 without spin, by our plane-wave PAW DFT code. That relaxed the cell's atoms again at its volume, to 0.003 eV/Å, and found its force constants by perturbation theory, at 500 eV and Γ. They were interpolated to 4×4×4 wavevectors, with the long-ranged forces of the Born charges. A mode's diffusivity sums its couplings to the others by the heat flux, and we gave that sum's delta function a Gaussian's standard deviation of 1.4 meV, which is four spacings of the lower half of the modes. The modes have Bose–Einstein statistics, and the structure is frozen at every temperature. Anharmonicity, the long free paths of sound waves, any electrons' heat and a film's interfaces are left out.", "known_error": "It usually reads low, and it failed its check on films. For about 55 bulk oxide glasses at room temperature, it gave a median 0.8 of the measured value, and 0.65 to 1.1 for eight in ten. About a quarter of those were measured as diffusivities, which we multiplied by our own heat capacities. For 19 oxide and nitride films the median was 0.8 too, but that range was 0.5 to 1.6, and it predicted the changes between one laboratory's films no better than assuming none. In–Zn and In–Ga–Zn oxides read 0.45 to 0.75, and no oxide of Hf or Zr could be checked. Other temperatures are nearly unchecked, and the cold values can be much lower still, as Si₃N₄'s was at 100 K.", "cautions": ["Some of these results are doubtful; see the notes after them."], "at_300_k_w_per_m_k": 0.674, "along_x_y_and_z_at_300_k_w_per_m_k": [0.671, 0.703, 0.647], "by_temperature_w_per_m_k": {"100 K": 0.358, "150 K": 0.477, "200 K": 0.564, "250 K": 0.627, "300 K": 0.674, "400 K": 0.738, "500 K": 0.777, "600 K": 0.803}, "notes_on_the_results": {"cautions": ["In this cell, some interpolated modes away from Γ are imaginary, and are left out."]}}, "dielectric_response": {"method": "Perturbation theory in r²SCAN+rVV10 by our DFT code, on a shifted 2×2×2 mesh, with the ions' part from the harmonic modes at Γ. One soft mode can dominate that part in a cell.", "known_error": "These weren't themselves checked against measurements. In 356 oxide cells both constants were a median 2% above those of a method in VASP, whose static constant erred by about 25% against measured oxides. That one was 1.6 to 1.8 times too high for five of nine films with much La or Zr, and only 0.4 to 0.6 of the four highest measured constants, those of Nb₂O₅, SrTa₂O₆, LaLuO₃ and a bismuth borate.", "electronic_dielectric_constant": 2.63, "static_dielectric_constant": 8.76, "mean_born_charges_e": {"Al": 2.63, "La": 3.75, "O": -1.78, "Si": 3.15, "Zn": 2.11}}, "run_times": ["r²SCAN+rVV10 relaxation, perturbation theory with a field and Allen–Feldman sums in our DFT code (98 atoms): 490 s on 16 vCPUs (AMD EPYC)."]}